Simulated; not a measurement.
{"formula": "Zr3V3C", "space_group": "Fd-3m", "property": "dilute substitutional solute", "of": {"solute": "Ba"}, "method": {"name": "r²SCAN supercell, relaxed in a fixed cell and corrected for its strain", "program": "dft", "known_error": "In pure non-magnetic metals, plain r²SCAN missed 22 measured heats of solution by 0.13 eV on average and up to 0.5, 32 changes of volume by 0.6 Å³ and up to 3.8, with transition metals' the worst, and 18 bindings with a vacancy by 0.07 eV and up to 0.2, and all three heats at saturation were 0.3 to 0.7 eV too high; no compound was checked; no magnet was checked in this functional."}, "notes": ["One atom of Ba took the place of one of V or Zr or C in an antiferromagnetic supercell of 56 atoms that repeats every 8.7 Å, and the atoms were relaxed in the fixed cell. Each of five unlike sites was calculated.", "An element's sites are numbered in the order in which the structure lists them.", "The remaining notes are on the crystal's structure and ground state.", "r²SCAN can give a metal moments that are too large, or that the real one lacks, and can choose the wrong order."], "caution": "Some of these results are doubtful; see the notes after them.", "structure": {"origin_choice": 2, "cell": {"a": 12.302}, "sites": [["Zr", "48f", 0.4359, 0.125, 0.125], ["V", "16c", 0, 0, 0], ["V", "32e", 0.2012, 0.2012, 0.2012], ["C", "16d", 0.5, 0.5, 0.5]], "relaxed_in": "r²SCAN", "starting_structure": "a calculated one from the Materials Project"}, "values": {"heat_of_solution_from_its_element_eV": null, "heat_of_solution_at_saturation_eV": null, "change_of_volume_Å3_per_solute_atom": null}, "ground_state": {"method": "r²SCAN", "program": "dft", "energy_above_hull_meV_per_atom": 87, "magnetic_order": "antiferromagnetic"}, "notes_on_the_results": {"notes": ["Those differ slightly, which adds to the error of any difference between the runs, and can by itself fail a check.", "With the Ba on V1, a check fails. It changes the moments of atoms over 5.7 Å away by up to 0.3 μB, so the supercell has left the crystal's magnetic state. With the Ba on V2, a check fails. It changes the moments of atoms over 5.1 Å away by up to 0.9 μB, so the supercell has left the crystal's magnetic state. So the numbers below are only as calculated, and none counts as a value.", "Its heat of solution on V1 is 3.09 eV, counted from bcc Ba (space group Im-3m). By these energies the host lies above a mixture of other phases, and so can't grow in equilibrium. The conditions that those would set stand in for its growth, with a chemical potential, counted from the element at 0 K, of 0.00 eV for V. The heat would be 3.27 eV on V2, 4.17 eV on Zr, 4.25 eV on Zr and 4.57 eV on C. None of the compounds of Ba that were calculated would form first in that growth, so the heat at saturation is the same. The higher the heat at saturation, the less dissolves. The host lies 87 meV per atom above its competing phases of other formulas, and is taken as level with them for the chemical potentials, which is a convention: setting them by the host and some of those phases could move a heat by many times that much.", "With the Ba on V1, relaxing moves the nearest atoms: 6 V by 0.22 Å outwards. The Ba stays on the site, and as nearest neighbours has 6 V at 2.84 Å and 6 Zr at 3.25 Å. By the cell's stress and the host's bulk modulus, each atom of Ba would swell the crystal by 13.2 Å³, or 80% of a mean atom's volume. For the fixed cell's strain, 0.05 eV has been taken off its energy there. For a large misfit, larger cells changed the heats by up to 0.2 eV in our three tests, and may change them by more. The Ba itself has next to no moment. The cell has a net moment of 2.67 μB.", "On Zr the Ba would change the volume by +12.3 Å³, and has 2 C at 2.68 Å and 6 V at 2.99 to 3.18 Å.", "With the Ba on Zr, a check fails. It changes the moments of atoms over 5.3 Å away by up to 2.0 μB, so the supercell has left the crystal's magnetic state. With the Ba on C, a check fails. It changes the moments of atoms over 5.1 Å away by up to 0.5 μB, so the supercell has left the crystal's magnetic state. That bears only on a much dearer site's figure.", "No site between the atoms was calculated. Each cell was relaxed again after the Ba had been pushed 0.3 Å off its place, so that no symmetry could hold it. That lowered the cell's energy by 0.48 eV for the lone Ba on C, and the results above are for that form. A lower form may still have been missed. Zero-point motion and the entropy of vibrations are left out.", "The remaining notes are on the crystal's structure and ground state.", "In its magnetic order, a distortion strains the crystal by up to 0.7% and shifts atoms by up to 0.01 Å, which is averaged out in the structure that is given."]}, "run_times": {"this_property": ["Choice of a supercell: 2 s on 16 vCPUs (Intel Xeon).", "r²SCAN single point (28 atoms, 300 k-points, spin-polarised): 3.0 min on 16 vCPUs (AMD EPYC).", "r²SCAN single point, 10 runs (spin-polarised): from 76 s (28 atoms, 300 k-points) to 19 min (56 atoms, 150 k-points) on 16 vCPUs (AMD EPYC), summing to 89 min.", "r²SCAN relaxation in a fixed cell (56 atoms, 3×3×3 k-mesh, spin-polarised, 11 steps): 64 min on 16 vCPUs (AMD EPYC).", "r²SCAN relaxation in a fixed cell, 15 runs (56 atoms, 3×3×3 k-mesh, spin-polarised): from 85 s (4 steps) to 15 min (8 steps) on 16 vCPUs, summing to 89 min.", "Together these used 66 vCPU-hours.", "Its runs, timed or not, include those on the perfect crystal, but not any shared ones behind its elements' energies and its competing phases."]}}